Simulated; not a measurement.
{"formula": "Lu3SnC", "space_group": "Pm-3m", "property": "phonon-limited electrical resistivity", "method": {"name": "Harmonic phonons and their coupling to the electrons by linear response in PBEsol, with spin–orbit coupling, and then the Boltzmann equation, whose result our own script scales to the converged plasma energy", "program": "dft", "known_error": "In our tests on 16 heavy metals it gave 0.6 to 1.3 times the measured resistivities, and typically 0.85 times."}, "notes": ["The mesh of phonons stands for a supercell 14 Å wide. The electrons' smearing of 0.4 eV, with which the phonons were calculated, can hide a weak charge-density wave. For the sums over the Fermi surface, the phonons and their coupling were interpolated onto a much denser mesh.", "The wire is a square one along an edge of the cubic cell, whose walls scatter every electron diffusely. Wires in other directions may differ: in our two tests on cubic metals, they gave up to 7% more in NiAl, and about twice as much in ReO₃.", "In our tests on 19 superconductors, which were without spin–orbit coupling, λ in PBEsol missed the value inferred from experiment by a factor of 1.4 on average.", "It's in PBEsol since we don't run r²SCAN's linear response with spin–orbit coupling."], "caution": "Some of these results are doubtful; see the notes after them.", "structure": {"cell": {"a": 4.726}, "sites": [["Lu", "3c", 0, 0.5, 0.5], ["Sn", "1a", 0, 0, 0], ["C", "1b", 0.5, 0.5, 0.5]], "relaxed_in": "r²SCAN", "starting_structure": "a calculated one from the Materials Project"}, "values": {"resistivity_300K_microohm_cm": 26, "resistivity_rise_300K_percent_per_K": 0.37, "resistivity_77K_microohm_cm": 4.7, "resistivity_of_8nm_wire_along_best_of_three_axes_300K_microohm_cm": 60, "current_weighted_mean_free_path_300K_nm": 8.1, "drude_lifetime_300K_fs": 17, "electronic_thermal_conductivity_by_wiedemann_franz_300K_W_per_m_K": 28, "plasma_energy_eV": 3.3, "root_mean_square_fermi_speed_1e6_m_per_s": 0.47, "states_of_both_spins_at_fermi_level_per_eV_per_atom": 0.4, "electron_phonon_coupling_lambda": 0.24, "transport_electron_phonon_coupling": 0.27, "phonon_energy_below_which_half_of_the_transport_coupling_lies_meV": 13, "phonon_energy_below_which_half_of_the_resistivity_at_77K_lies_meV": 11}, "ground_state": {"method": "r²SCAN", "program": "dft", "energy_above_hull_meV_per_atom": 0, "magnetic_order": "none"}, "notes_on_the_results": {"notes": ["The values aren't for the structure given, but for the one to which it relaxes again in PBEsol without spin–orbit coupling, where its volume is 2.6% smaller.", "In μΩ cm, the resistivity is 1207 times the transport coupling, λ_tr, over the square of the plasma energy in eV, times 0.93 for how fully 300 K excites the phonons, and times 0.98 for the rest: the current favours the states that scatter least, and the bands change within kT of the Fermi level. The rise with temperature and the value at 77 K are by Ziman's formula, which at 77 K lay 10 to 80% above the full Boltzmann equation in our tests.", "The mean free path isn't scaled to the converged plasma energy, and its convergence with the mesh for the Fermi surface wasn't checked. With an eighth of the points on the mesh for the Fermi surface, the resistivity comes out within 1%, and the wire's differs by under 1%. The full mesh's density of states is within 3% of the converged one. The phonons' own mesh wasn't refined. The phonons were calculated directly at none of the wavevectors that would double the primitive cell, so an instability there could be missed."]}, "run_times": {"this_property": ["PBEsol single point, 2 runs (5 atoms): 6 s (5×5×5 k-mesh) and 9 s (864 k-points) on 4 vCPUs (Intel Xeon).", "PBEsol relaxation (5 atoms, 500 k-points, 4 steps): 12 s on 4 vCPUs (Intel Xeon).", "PBEsol+SOC DFPT electron–phonon coupling with its ground state, Boltzmann resistivity and Eliashberg equations (5 atoms, 6×6×6 k-mesh, 3×3×3 q-mesh, 18×18×18 fine k- and q-mesh): 9.9 min on 60 vCPUs (Intel Xeon).", "Together these used 9.9 vCPU-hours."]}}